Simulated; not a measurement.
{"formula": "Ba2CuMgNi2F14", "space_group": "P-1", "property": "relaxed structure and formation energy", "method": {"name": "r²SCAN+U (U = 3 eV on Cu and 2.4 eV on Ni)", "program": "dft", "known_error": "On oxides, oxysalts and halides of mono- and divalent Cu in our tests, each left out of the fit of its elements' energies, it missed measured formation enthalpies by 0.02 eV per atom on average. Its competing phases and elements may have used any of our builds. Put on one zero, their energies agreed within 0.13 meV per atom in nine of ten, but about one magnetic run in fifty ended in another state."}, "notes": ["A learned potential took the relaxation's first steps, and DFT finished it. No distortion of lower symmetry was looked for, except any that an order of spins or orbitals brings, so the crystal may be unstable against one.", "The hull is built from a list of measured and predicted phases of these elements, in the same method. Most of those were relaxed by a learned potential and then loosely by DFT, which in a few left the potential's cell as it was.", "The energies of the metals with a U, and of O₂, F₂ and Cl₂, each have a shift that is fitted to measured formation enthalpies.", "In our tests on fluorides of Cr and Co, the method favoured the metal's higher valence by about 0.2 eV per metal atom, which bears on the energy above the hull.", "The states at the Fermi level are averaged over about 0.1 eV.", "A label such as Ba1 counts that element's sites, in the structure's order.", "r²SCAN+U can choose the wrong magnetic order, or give one to a crystal that really has none."], "caution": "Some of these results are doubtful; see the notes after them.", "values": {"formation_energy_eV_per_atom": -2.898, "energy_above_hull_meV_per_atom": 37, "band_gap_eV": 0.0, "states_at_fermi_level_per_eV_per_atom": 0.19, "unenhanced_sommerfeld_coefficient_mJ_per_K2_per_mol_of_atoms": 0.46, "density_g_per_cm3": 4.91, "volume_Å3_per_atom": 12.6, "magnetic_order": "ferrimagnetic", "kind_of_order_is_decided_in_this_method": false, "net_moment_μB_per_formula_unit": 1.0, "dimensions_of_bonding": 3, "is_polar": false, "nearest_neighbours_Å": {"Ni–F": 1.75, "Cu–F": 1.89, "Mg–F": 2.03, "Ba–F": 2.6}, "neighbours": {"Ba1": "11 F at 2.60 to 3.03 Å [1 more F at 3.39 Å]", "Ba2": "12 F at 2.61 to 3.04 Å [BaF₁₂ anticuboctahedron; 1 more F at 3.48 Å]", "Cu1": "6 F (2 at 1.89, 2 at 1.91 and 2 at 2.02 Å) [CuF₆ octahedron, angles 85 to 95°]", "Cu2": "6 F (2 at 1.89, 2 at 1.90 and 2 at 1.92 Å) [CuF₆ octahedron, angles 85 to 95°]", "Mg": "7 F (6 at 2.03 to 2.19 and 1 at 2.76 Å) [2 more F at 3.09 to 3.17 Å]", "Ni1": "6 F at 1.75 to 1.97 Å [NiF₆ octahedron, uneven bonds, angles 86 to 94°]", "Ni2": "6 F at 1.92 to 2.04 Å [NiF₆ octahedron, angles 82 to 101°]", "F1 and F11": "1 Ni at 1.92 to 1.95 Å, 1 Mg at 2.04 to 2.09 Å and 1 Ba at 2.67 to 2.99 Å", "F2 and F4": "1 Cu at 1.89 Å, 1 Mg at 2.03 to 2.07 Å and 1 Ba at 2.81 to 2.93 Å", "F3 and F9": "1 Cu at 1.92 to 2.02 Å, 1 Ni at 1.97 to 2.04 Å (Cu–F–Ni 128 to 129°) and 2 Ba at 2.87 to 3.01 Å", "F5 and F10": "1 Ni at 1.96 to 1.99 Å, 1 Mg at 2.03 to 2.19 Å and 2 Ba at 2.73 to 3.03 Å", "F6 and F8": "1 Ni at 1.79 to 1.92 Å and 3 Ba at 2.72 to 3.04 Å", "F7 and F12": "1 Ni at 1.89 to 1.98 Å, 1 Cu at 1.90 to 1.91 Å (Ni–F–Cu 131 to 134°) and 1 Ba at 2.77 to 2.79 Å", "F13": "1 Ni at 1.75 Å, 1 Ba at 2.62 Å and 1 Mg at 2.76 Å", "F14": "1 Ni at 1.86 Å and 2 Ba at 2.60 and 2.61 Å"}, "shortest_distances_of_other_pairs_Å": {"Mg–Ni": 3.09, "Cu–Ni": 3.5, "Cu–Mg": 3.51, "Ba–Ni": 3.55, "Ba–Cu": 3.88, "Ba–Mg": 3.94}, "lowest_mixture_of_other_formulas": [{"formula": "BaCuNiF7", "space_group": "C2", "share_of_atoms": 0.5, "formation_energy_eV_per_atom": -2.646, "structure_is_by_analogy": true}, {"formula": "BaNiF5", "space_group": "P2_12_12_1", "share_of_atoms": 0.35, "formation_energy_eV_per_atom": -2.958, "structure_is_by_analogy": true}, {"formula": "MgF2", "space_group": "P4_2/mnm", "share_of_atoms": 0.15, "formation_energy_eV_per_atom": -3.849, "structure_is_from": "the Materials Project"}], "energy_above_that_mixture_meV_per_atom": 37}, "structure": {"cell": {"a": 5.256, "b": 7.165, "c": 14.353, "alpha": 87.1, "beta": 86.47, "gamma": 69.24}, "sites": [["Ba", "2i", 0.272, 0.398, 0.3843], ["Ba", "2i", 0.3585, 0.3829, 0.874], ["Cu", "1a", 0, 0, 0], ["Cu", "1b", 0, 0, 0.5], ["Mg", "2i", 0.0173, 0.0232, 0.7431], ["Ni", "2i", 0.3519, 0.2372, 0.1212], ["Ni", "2i", 0.3774, 0.2177, 0.6273], ["F", "2i", 0.0399, 0.2346, 0.2009], ["F", "2i", 0.0408, 0.1002, 0.3777], ["F", "2i", 0.0744, 0.223, 0.5442], ["F", "2i", 0.0738, 0.8906, 0.1225], ["F", "2i", 0.1005, 0.3021, 0.7299], ["F", "2i", 0.1832, 0.4851, 0.0765], ["F", "2i", 0.2298, 0.1508, 0.0162], ["F", "2i", 0.2942, 0.4892, 0.5825], ["F", "2i", 0.3301, 0.765, 0.9593], ["F", "2i", 0.3435, 0.7651, 0.2897], ["F", "2i", 0.3821, 0.9582, 0.6692], ["F", "2i", 0.3779, 0.8498, 0.4858], ["F", "2i", 0.4632, 0.0065, 0.8402], ["F", "2i", 0.4787, 0.349, 0.2139]], "relaxed_in": "r²SCAN+U (U = 3 eV on Cu and 2.4 eV on Ni)", "before_relaxation": {"source": "a calculated one from the Alexandria database", "space_group": "P-1", "cell": {"a": 5.331, "b": 7.321, "c": 14.591, "alpha": 87.66, "beta": 85.55, "gamma": 69.63}, "sites": [["Ba", "2i", 0.2816, 0.3984, 0.3877], ["Ba", "2i", 0.3407, 0.3902, 0.8746], ["Cu", "1a", 0, 0, 0], ["Cu", "1b", 0, 0, 0.5], ["Mg", "2i", 0.003, 0.0344, 0.7412], ["Ni", "2i", 0.3529, 0.2298, 0.1252], ["Ni", "2i", 0.3781, 0.2128, 0.6291], ["F", "2i", 0.0412, 0.2292, 0.2025], ["F", "2i", 0.0578, 0.0951, 0.3774], ["F", "2i", 0.0704, 0.2238, 0.5446], ["F", "2i", 0.0757, 0.8891, 0.1221], ["F", "2i", 0.0905, 0.3046, 0.731], ["F", "2i", 0.1938, 0.4785, 0.0708], ["F", "2i", 0.2239, 0.1509, 0.015], ["F", "2i", 0.2899, 0.486, 0.5818], ["F", "2i", 0.3212, 0.7711, 0.9579], ["F", "2i", 0.3527, 0.7612, 0.2881], ["F", "2i", 0.3695, 0.9558, 0.6737], ["F", "2i", 0.3773, 0.8502, 0.488], ["F", "2i", 0.4626, 0.0198, 0.8438], ["F", "2i", 0.4683, 0.3559, 0.2137]]}}, "notes_on_the_results": {"notes": ["Through its 11 F, Ba1 shares faces with 1 Ba and 2 Ni, edges with 2 Ba, 1 Cu, 1 Mg and 1 Ni, and corners with 3 Ba, 2 Cu, 2 Mg and 2 Ni. Through its 12 F, Ba2 shares faces with 1 Ba and 2 Ni, edges with 2 Ba, 1 Cu, 2 Mg and 2 Ni, and corners with 3 Ba, 2 Cu, 1 Mg and 1 Ni. Through its 6 F, each Cu shares edges with 2 Ba, and corners with 4 Ba, 2 Mg and 4 Ni. Through its 7 F, Mg shares edges with 3 Ba and 1 Ni, and corners with 3 Ba, 2 Cu and 3 Ni. Through its 6 F, Ni1 shares faces with 2 Ba, an edge with 1 Ba, and corners with 2 Ba, 2 Cu and 2 Mg. Through its 6 F, Ni2 shares faces with 2 Ba, edges with 2 Ba and 1 Mg, and corners with 1 Ba, 2 Cu and 1 Mg.", "The formation energy is relative to bcc Ba, Cu's fitted energy, hcp Mg, Ni's fitted energy and F₂'s fitted energy.", "No other structure of this formula was found to lie lower.", "The magnetic order is undecided, since the lowest states are too close to rank with confidence.", "Occupations of the d shells' natural orbitals, out of 1 for each spin, with U = 3 eV on Cu and 2.4 eV on Ni: Cu1, majority 0.99 × 5 and minority 0.99 × 3, 0.67, 0.31; Cu2, majority 0.99 × 5 and minority 0.99 × 3, 0.47, 0.41; Ni1, majority 1.00 × 3, 0.97, 0.48 and minority 1.00 × 3, 0.31, 0.20; Ni2, majority 1.00 × 3, 0.98, 0.90 and minority 1.00 × 3, 0.14, 0.11.", "The electrons with a U may settle in several states, and this is the lowest that a search found in this cell.", "Its Fermi level lies about 0.3 eV below a gap of about 0.4 eV, with 1 hole between them for every 40 atoms.", "The crystal comes out as a metal with its U, which suits insulators: a U favours moments, and an order of charges or orbitals that would open a gap can be missed."]}, "run_times": {"relaxation_and_ground_state": ["The learned potential PET-OMat, first guess at the structure, which DFT may not use (40 atoms): 11 s on 4 vCPUs (AMD EPYC).", "r²SCAN+U single point, 68 runs: from 17 s (40 atoms, 40 k-points, light settings) to 4.7 min (80 atoms, 96 k-points, spin-polarised) on 16 vCPUs (AMD EPYC), summing to 64 min.", "r²SCAN+U search for the lowest filling of the orbitals, 2 runs (40 atoms, 6 k-points, spin-polarised, light settings): 74 s to 33 min each on 4 vCPUs (AMD EPYC).", "r²SCAN+U search for the lowest filling of the orbitals (40 atoms, 6 k-points, spin-polarised, light settings): 27 min on 16 vCPUs (AMD EPYC).", "r²SCAN+U relaxation, 7 runs: from 52 s (40 atoms, 84 k-points, 2 steps) to 6.2 min (40 atoms, 80 k-points, spin-polarised, 19 steps) on 16 vCPUs (AMD EPYC), summing to 21 min.", "r²SCAN+U single point with band energies, 3 runs (40 atoms, 192 k-points, spin-polarised): from 3.0 min (bands at 39 k-points) to 4.8 min (bands at 149 k-points) on 16 vCPUs (AMD EPYC), summing to 12 min.", "Together these used 35 vCPU-hours."]}}